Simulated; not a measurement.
{"formula": "Ba2TiSe4", "space_group": "P2_1/m", "property": "lattice thermal conductivity", "of": {"temperature_K": 300}, "method": {"name": "the phonons' Boltzmann equation with three-phonon, four-phonon and isotope scattering, and wave-like tunnelling between branches, on forces from r²SCAN+rVV10", "program": "The DFT code, phono3py 4.13 and FourPhonon 1.3, with our own scripts for the force constants", "known_error": "In our test of r²SCAN near 300 K on 44 crystals that are bonded in three dimensions, it lay typically 13% above single crystals' measured values and 50% above polycrystals', and one in ten was off by a factor of 2."}, "notes": ["The crystal is taken as perfectly ordered, and any mixing of its elements on one kind of site, as in a solid solution, would usually lower the conductivity, and greatly if their masses differ widely.", "The conductivity is a mean over directions, for the perfect lattice as it is at 0 K, whether or not that survives to this temperature.", "The force constants were fitted to the forces in 100 randomly displaced supercells, with Born charges found by perturbation theory with r²SCAN.", "The strongest bonds set the cubic forces' share, which says little of a loosely held atom.", "The carriers' medians are weighted by the heat that each mode carries, and that of the free path needn't be the product of the other two. These medians follow whichever modes still carry the heat, so more scattering can raise them.", "Branches are counted from the lowest at each wavevector.", "The phonons' mesh has 567 wavevectors, and a listed mode's share of the heat is that of all its equivalent wavevectors together. The modes nearest Γ also stand for the longer waves that the mesh misses, so their shares, and those of the lowest frequencies, depend on the mesh. The four-phonon rates are sampled at random, so the lifetime and share of a mode that is scattered mostly that way can be far off.", "Tunnelling between branches is in the conductivity, and is left out of the shares of the heat and of the medians.", "An element's sites are numbered in the order in which the structure lists them.", "Wavevectors q are in the reciprocal axes of the conventional cell.", "The remaining notes are on the crystal's structure and ground state.", "The gap in r²SCAN+rVV10 is typically 20 to 30% too narrow, by our tests."], "values": {"conductivity_W_per_m_K": 0.83, "conductivity_by_axis_W_per_m_K": {"a": 0.76, "b": 0.79, "c": 0.96}, "principal_conductivities_W_per_m_K": [0.75, 0.79, 0.96], "isotopically_pure_conductivity_W_per_m_K": 0.84, "conductivity_in_100_nm_grains_W_per_m_K": 0.69, "conductivity_by_axis_within_one_100_nm_grain_W_per_m_K": {"a": 0.62, "b": 0.71, "c": 0.75}, "frequency_below_which_heat_is_carried_in_100_nm_grains_cm-1": {"50%": 33, "90%": 110}, "percent_of_heat_by_the_lowest_three_branches_in_100_nm_grains": 67, "lattice_thermal_diffusivity_mm2_per_s": 0.65, "isochoric_heat_capacity_MJ_per_m3_K": 1.27, "heat_carriers": {"median_free_path_nm": 13, "median_speed_km_per_s": 1.8, "median_lifetime_ps": 6.8, "percent_of_heat_capacity_that_carries_half_the_heat": 0.97}, "frequency_below_which_heat_is_carried_cm-1": {"50%": 29, "90%": 102}, "percent_of_heat_by_frequency_cm-1": {"0 to 20": 30, "20 to 40": 39, "40 to 60": 11, "60 to 80": 5, "80 to 100": 5, "100 to 120": 4, "120 to 140": 3, "over 140": 3}, "percent_of_heat_by_branch": {"1": 29, "2": 22, "3": 23, "4": 3, "5": 1, "6": 1, "7 to 42": 22}, "modes_that_carry_the_most_heat": [{"branch": 1, "at": "q = (1/9, 0, −1/7)", "equivalent_wavevectors": 2, "frequency_cm-1": 8, "speed_km_per_s": 2.0, "lifetime_ps": 84, "percent_of_heat": 2.9}, {"branch": 3, "at": "q = (0, 0, 1/7)", "equivalent_wavevectors": 2, "frequency_cm-1": 20, "speed_km_per_s": 3.6, "lifetime_ps": 25, "percent_of_heat": 2.7}, {"branch": 3, "at": "q = (1/9, 0, 0)", "equivalent_wavevectors": 2, "frequency_cm-1": 15, "speed_km_per_s": 2.7, "lifetime_ps": 42, "percent_of_heat": 2.7}, {"branch": 3, "at": "q = (1/9, 0, −1/7)", "equivalent_wavevectors": 2, "frequency_cm-1": 25, "speed_km_per_s": 3.9, "lifetime_ps": 19, "percent_of_heat": 2.5}, {"branch": 2, "at": "q = (0, 0, 1/7)", "equivalent_wavevectors": 2, "frequency_cm-1": 11, "speed_km_per_s": 2.8, "lifetime_ps": 33, "percent_of_heat": 2.2}, {"branch": 3, "at": "q = (0, 1/9, 1/7)", "equivalent_wavevectors": 4, "frequency_cm-1": 25, "speed_km_per_s": 3.2, "lifetime_ps": 12, "percent_of_heat": 1.9}, {"branch": 3, "at": "q = (1/9, 1/9, −1/7)", "equivalent_wavevectors": 4, "frequency_cm-1": 29, "speed_km_per_s": 3.4, "lifetime_ps": 10, "percent_of_heat": 1.7}, {"branch": 2, "at": "q = (0, 1/9, 0)", "equivalent_wavevectors": 2, "frequency_cm-1": 10, "speed_km_per_s": 1.9, "lifetime_ps": 39, "percent_of_heat": 1.3}], "heat_capacity_weighted_anharmonic_linewidth_percent_of_frequency": 3.0, "cubic_forces_at_classical_thermal_displacements_percent_of_harmonic": 18, "four_phonon_percent_of_heat_carrying_phonons_scattering": 15, "tunnelling_percent_of_conductivity": 15}, "structure": {"cell": {"a": 7.06, "b": 7.023, "c": 9.27, "beta": 109.28}, "sites": [["Ba", "2e", 0.2087, 0.25, 0.0408], ["Ba", "2e", 0.2935, 0.25, 0.5792], ["Ti", "2e", 0.791, 0.25, 0.2096], ["Se", "2e", 0.5793, 0.25, 0.3633], ["Se", "2e", 0.6269, 0.25, 0.9398], ["Se", "4f", 0.0157, 0.5088, 0.2754]], "relaxed_in": "r²SCAN+rVV10", "starting_structure": "a calculated one from the Alexandria database"}, "ground_state": {"method": "r²SCAN+rVV10", "program": "dft", "energy_above_hull_meV_per_atom": 0, "magnetic_order": "none"}, "notes_on_the_results": {"notes": ["The direction of the lowest principal value lies 2° from the normal to b and c.", "The conductivity would be 21% higher without four-phonon scattering, and unchanged in the relaxation-time approximation.", "Our own correction for the longest sound waves, which phono3py's mesh samples poorly, gives 11% of the conductivity.", "The grains' walls are taken to scatter every phonon. The conductivity in grains includes 0.13 W/(m K) of tunnelling, which was calculated again with the walls' scattering added to the modes' widths. The values by axis within one grain include tunnelling.", "Tunnelling isn't calculated again for the mean values without four-phonon scattering and with one isotope of each element, but is held at 0.13 W/(m K).", "By the fitted force constants, the lowest optical mode at Γ is 44 cm⁻¹, moving the atoms mostly along b, with 73% of its kinetic energy on Se (46% on Se2 and 15% on Se3) and 26% on Ba (18% on Ba1); and the lowest mode of the waves that double the cell, at q = (1/2, 0, 1/2), is 18 cm⁻¹, with 50% of its kinetic energy on Se (24% on Se3 and 16% on Se2) and 42% on Ba (25% on Ba2 and 17% on Ba1). Under 40 cm⁻¹ the fit can be off by tens of cm⁻¹, and can hide a weak instability. A mode can be low because its atoms are heavy, so these shares needn't show which atom is held most loosely.", "A separate calculation of its harmonic spectrum, by frozen waves, found no imaginary mode at its own wavevectors."]}, "run_times": {"this_property": ["Drawing of randomly displaced supercells: 1 s on 4 vCPUs (Intel Xeon).", "r²SCAN+rVV10 single point, 104 runs: from 11 s (42 atoms, 4 k-points) to 56 s (70 atoms, 12 k-points) on 16 vCPUs, summing to 40 min.", "r²SCAN DFPT permittivity and Born charges with their ground state (14 atoms, 36 k-points, further k-points of its own for the field's response): 55 s on 16 vCPUs (AMD EPYC).", "phono3py and FourPhonon, phonon Boltzmann transport with three-phonon scattering and randomly sampled four-phonon processes, after a fit of force constants to given forces (14 atoms, 567 three-phonon q-points): 8.4 min on 16 vCPUs (AMD EPYC).", "Together these used 13 vCPU-hours."]}}